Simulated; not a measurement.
{"material": "amorphous SiO₂/largely crystalline HfO₂ with an oxide layer of 50% Ba and 50% La, at 3.6×10¹⁴ cations/cm²", "family": "thinner and thicker dipole layers between amorphous silica and largely crystalline hafnia", "design": {"dopant": "La", "codopant": "Ba", "share": 50, "cations": 4}, "added_cations_1e14_per_cm2": {"Ba": 1.81, "La": 1.81}, "method": "Learned potentials made this structure. NEP89 quenched the two films, and PET-MAD relaxed them, and then, with every mass set to 25 u, melted the middle of the stack at 5000 K, held it at 3200 K for 4.5 ps, cooled it to 1400 K in 9 ps and then to 100 K, and relaxed it. r²SCAN at 500 eV (PAW, Γ point, dipole correction) then relaxed it for up to 12 steps, towards 0.12 eV/Å. Atoms tagged 0 stayed where the potentials put them, and those tagged 2 moved as one body. The undoped stacks' and crystalline oxides' values were calculated beforehand in the DFT code, with the same PAW files. A threshold shift is the vacuum step of a blank, which is the same stack with a layer of HfO₂, less this stack's. The blank's layer has as many cations as this one. What HSE06 adds to the blank is taken from a blank with eight. No cell was tested for whether bonds still join the silica to the hafnia.", "check_against_measurements": "At this dose the method failed its check. With La, Al and Y, mean shifts from the blank were 0.165 V off, where predicting no shift gives 0.166, though the three came out in the measured order. From the stack with no layer, which wasn't the check's zero, they were 0.05 V off. The measured values were interpolated or scaled from other doses, and the other elements and quantities are unchecked at this one. No measured shift was compared for Ba. Measured with La alone, in other stacks: −55 mV for each 10¹⁴/cm² (Suarez-Segovia et al., IEEE Electron Device Letters), and −0.35 V from a cap of unknown dose (Sato et al., VLSI Symposium 2008).", "limits": "There is no silicon channel, gate metal or fixed charge, and the layer was put at the interface by hand. The potentials have no explicit long-range electrostatics. PET-MAD's energies favour large dipoles more than r²SCAN's do, so it probably exaggerates differences between layers. The slab's free faces can set its gap. The melt's height is fixed by an assumed volume for each oxide, which the added thickness mostly repeats.", "note": "This is one small glass. Its step scatters from glass to glass by 0.6 to 1.2 V, depending on the layer, so only the mean of many is a prediction. A state's shares are as the DFT code divides it among the atoms, and another division would give other shares.", "zero_of_the_shifts": "The blank only adds HfO₂ to HfO₂, which should shift nothing, yet its vacuum step lies 0.21 ± 0.05 V from that of the stack with no layer, for an unknown cause. So the zero of these shifts is unsure by about that much, and those from the blank were mostly more negative than the measured ones.", "threshold_shift_of_all_cells_V": {"mean": -0.642, "standard_error": 0.069, "cells": 128, "mean_from_the_stack_with_no_layer": -0.429}, "r2SCAN": {"vacuum_step_hafnia_less_silica_eV": -0.178, "slab_gap_eV": 3.992, "highest_filled_state_shares": {"O": 0.95, "Si": 0.0, "Hf": 0.04, "La": 0.01, "Ba": 0.0}, "lowest_empty_state_shares": {"O": 0.66, "Si": 0.22, "Hf": 0.1, "La": 0.01, "Ba": 0.02}, "threshold_shift_V": -1.69, "largest_force_left_eV_per_angstrom": 0.097, "dopants": {"Ba": {"effective_coordination_number": 4.83, "oxygen_bond_angstrom": 2.687, "share_of_its_oxygens_on_Si": 0.25, "share_of_its_oxygens_on_Hf": 0.75}, "La": {"effective_coordination_number": 5.66, "oxygen_bond_angstrom": 2.473, "share_of_its_oxygens_on_Si": 0.1, "share_of_its_oxygens_on_Hf": 0.9}}, "Si_O_Si_bridges": 47, "oxygens_on_one_Si": 2, "O_O_bonds": 0}, "structure_from_the_learned_potentials": {"cell_angstrom": [10.5, 10.5, 28.0], "elements": "O O O O Si O O Si Si Si O O Si O O O O Si Si O O O O O Si Si O Si O O O O O Si Si Si O Si Si Si Si O O O O O O Si O O O O O O O O O O Si Si Si O O Si O O Si O O O Si O O O Hf O O Hf O O O Hf O O Hf O Hf Hf O O O O Hf Hf Hf O O O Hf Hf O O O O O O O Hf Hf Hf Hf O O Hf Hf O O O O Hf O O Hf Hf O Hf O Hf O O O Hf O O O O O O Hf O O O O O O La La O O Ba O O Ba", "tags": "010010111110011101101110100110101000000001110010011010100001000001101110212112121222212221121112211222222211111112221111121121121212121222221211111111111", "positions_angstrom": [[6.782, 2.084, 7.393], [9.431, 8.335, 10.733], [2.41, 1.189, 8.19], [6.141, 0.869, 5.153], [1.164, 6.014, 12.064], [6.708, 7.78, 6.422], [5.223, 7.389, 12.19], [10.493, 2.029, 10.763], [10.156, 5.008, 9.656], [6.495, 8.308, 11.696], [1.505, 2.581, 14.544], [4.824, 8.987, 5.274], [7.979, 6.825, 6.84], [5.089, 2.009, 11.913], [4.515, 6.097, 9.969], [0.866, 5.662, 10.522], [10.348, 5.186, 8.075], [2.434, 0.411, 9.606], [8.452, 7.407, 9.772], [9.706, 1.882, 7.796], [1.389, 1.268, 10.467], [7.78, 7.957, 12.644], [8.806, 5.833, 10.1], [5.014, 4.557, 7.59], [5.262, 0.647, 10.982], [10.426, 5.354, 6.46], [1.465, 5.712, 6.008], [1.355, 3.118, 13.061], [2.078, 9.369, 9.261], [2.702, 5.34, 8.286], [10.154, 3.445, 10.05], [10.083, 3.88, 5.903], [0.092, 2.36, 12.346], [9.359, 0.531, 8.63], [7.016, 2.098, 5.78], [4.957, 0.007, 5.881], [5.346, 5.989, 5.332], [6.513, 0.741, 8.25], [1.21, 9.049, 7.914], [5.143, 7.518, 5.941], [9.977, 2.309, 6.249], [6.932, 7.852, 10.2], [9.801, 9.282, 13.552], [1.004, 4.732, 13.079], [9.336, 6.486, 5.964], [7.905, 10.429, 8.269], [3.801, 0.29, 10.445], [2.366, 6.455, 7.159], [0.948, 1.643, 5.914], [5.989, 9.891, 11.744], [6.154, 1.137, 9.752], [7.331, 5.355, 7.029], [3.573, 9.124, 14.09], [8.602, 1.874, 5.44], [4.036, 3.561, 9.888], [1.222, 7.476, 7.704], [6.362, 3.542, 5.38], [3.753, 7.246, 6.805], [2.174, 0.802, 6.594], [4.266, 6.196, 11.592], [5.979, 4.816, 6.31], [10.334, 9.829, 8.189], [5.356, 10.391, 7.479], [4.13, 4.898, 8.907], [1.809, 9.721, 6.566], [2.726, 6.514, 12.051], [4.128, 3.314, 11.512], [3.577, 0.885, 5.774], [9.387, 0.972, 10.202], [4.68, 4.707, 12.143], [9.43, 8.247, 12.412], [8.545, 7.534, 8.159], [7.568, 5.627, 21.02], [0.934, 2.182, 17.509], [2.316, 6.746, 21.317], [5.786, 6.785, 19.262], [9.396, 6.597, 19.205], [9.318, 1.495, 21.318], [6.464, 9.275, 15.027], [7.566, 8.153, 20.828], [0.005, 6.986, 12.68], [4.066, 4.163, 22.417], [4.058, 2.906, 20.834], [5.817, 8.119, 22.78], [2.316, 1.498, 21.318], [2.311, 7.008, 19.179], [5.818, 6.745, 21.312], [4.066, 9.412, 22.415], [2.319, 5.312, 22.847], [0.065, 7.618, 16.596], [3.88, 8.153, 16.56], [0.563, 8.153, 20.831], [7.306, 9.54, 18.877], [2.454, 2.981, 16.29], [4.062, 4.33, 19.11], [5.82, 5.311, 22.84], [0.564, 2.904, 20.836], [5.854, 1.509, 19.208], [5.542, 4.681, 16.254], [5.818, 1.495, 21.317], [9.317, 2.868, 22.788], [2.314, 8.12, 22.786], [5.816, 0.059, 22.843], [2.318, 0.061, 22.844], [4.066, 0.38, 21.025], [7.566, 2.903, 20.833], [8.933, 4.169, 18.216], [7.582, 5.951, 18.424], [7.464, 2.538, 18.236], [0.381, 3.644, 18.689], [4.097, 7.661, 18.467], [3.343, 0.794, 16.49], [4.148, 3.505, 15.33], [0.566, 9.408, 22.415], [7.567, 9.408, 22.413], [9.318, 0.058, 22.845], [1.221, 4.494, 16.877], [7.535, 8.026, 17.726], [9.439, 1.765, 19.171], [0.411, 0.41, 18.357], [1.772, 9.347, 18.108], [7.567, 0.378, 21.026], [4.975, 8.024, 14.89], [4.03, 0.785, 18.399], [9.316, 8.116, 22.783], [0.439, 7.824, 18.555], [4.237, 5.646, 17.572], [7.568, 4.161, 22.413], [6.768, 2.893, 16.39], [9.316, 5.31, 22.842], [6.259, 4.254, 18.609], [0.567, 4.16, 22.42], [2.157, 4.313, 19.363], [5.816, 2.871, 22.785], [5.147, 9.5, 18.627], [0.567, 0.377, 21.025], [0.569, 5.625, 21.026], [2.316, 2.87, 22.79], [9.319, 6.744, 21.313], [4.058, 8.155, 20.831], [5.302, 6.072, 14.866], [4.066, 5.629, 21.025], [2.303, 1.091, 19.299], [7.623, 0.432, 17.541], [9.566, 9.405, 18.856], [8.688, 9.256, 15.852], [1.929, 9.409, 15.635], [7.396, 5.666, 16.511], [3.922, 2.819, 17.876], [9.826, 5.323, 15.502], [2.691, 2.98, 12.148], [0.004, 0.03, 16.43], [5.402, 1.207, 14.805]]}, "structure_after_r2SCAN": {"cell_angstrom": [10.5, 10.5, 28.0], "elements": "O O O O Si O O Si Si Si O O Si O O O O Si Si O O O O O Si Si O Si O O O O O Si Si Si O Si Si Si Si O O O O O O Si O O O O O O O O O O Si Si Si O O Si O O Si O O O Si O O O Hf O O Hf O O O Hf O O Hf O Hf Hf O O O O Hf Hf Hf O O O Hf Hf O O O O O O O Hf Hf Hf Hf O O Hf Hf O O O O Hf O O Hf Hf O Hf O Hf O O O Hf O O O O O O Hf O O O O O O La La O O Ba O O Ba", "tags": "010010111110011101101110100110101000000001110010011010100001000001101110212112121222212221121112211222222211111112221111121121121212121222221211111111111", "positions_angstrom": [[6.782, 2.084, 7.393], [9.493, 8.349, 10.648], [2.41, 1.189, 8.19], [6.141, 0.869, 5.153], [1.188, 6.038, 12.05], [6.708, 7.78, 6.422], [5.23, 7.474, 12.107], [10.473, 2.032, 10.709], [10.165, 5.01, 9.654], [6.543, 8.364, 11.688], [1.409, 2.449, 14.39], [4.824, 8.987, 5.274], [7.979, 6.825, 6.84], [5.065, 2.041, 11.891], [4.525, 6.101, 9.953], [0.875, 5.664, 10.511], [10.348, 5.186, 8.075], [2.435, 0.403, 9.608], [8.476, 7.401, 9.767], [9.706, 1.882, 7.796], [1.354, 1.237, 10.442], [7.867, 8.054, 12.62], [8.812, 5.826, 10.1], [5.014, 4.557, 7.59], [5.257, 0.677, 10.973], [10.426, 5.354, 6.46], [1.465, 5.712, 6.008], [1.304, 3.138, 12.974], [2.093, 9.361, 9.247], [2.702, 5.34, 8.286], [10.164, 3.438, 9.972], [10.083, 3.88, 5.903], [0.024, 2.409, 12.268], [9.359, 0.531, 8.63], [7.016, 2.098, 5.78], [4.957, 0.007, 5.881], [5.346, 5.989, 5.332], [6.513, 0.741, 8.25], [1.21, 9.049, 7.914], [5.143, 7.518, 5.941], [9.977, 2.309, 6.249], [6.976, 7.852, 10.208], [9.93, 9.47, 13.342], [0.974, 4.752, 13.047], [9.336, 6.486, 5.964], [7.905, 10.429, 8.269], [3.799, 0.307, 10.436], [2.366, 6.455, 7.159], [0.948, 1.643, 5.914], [6.034, 9.93, 11.669], [6.132, 1.177, 9.729], [7.331, 5.355, 7.029], [3.172, 9.51, 13.643], [8.602, 1.874, 5.44], [4.03, 3.556, 9.855], [1.222, 7.476, 7.704], [6.362, 3.542, 5.38], [3.753, 7.246, 6.805], [2.174, 0.802, 6.594], [4.3, 6.218, 11.59], [5.979, 4.816, 6.31], [10.334, 9.829, 8.189], [5.356, 10.391, 7.479], [4.13, 4.898, 8.907], [1.809, 9.721, 6.566], [2.75, 6.519, 12.027], [4.113, 3.342, 11.481], [3.577, 0.885, 5.774], [9.35, 0.98, 10.19], [4.724, 4.716, 12.1], [9.522, 8.344, 12.319], [8.545, 7.534, 8.159], [7.101, 6.083, 20.66], [0.482, 2.607, 17.184], [1.849, 7.202, 20.956], [5.279, 7.178, 18.899], [8.94, 7.046, 18.857], [8.851, 1.95, 20.958], [6.083, 9.533, 14.616], [7.099, 8.609, 20.468], [0.041, 7.049, 12.635], [3.599, 4.618, 22.056], [3.591, 3.362, 20.473], [5.35, 8.575, 22.419], [1.849, 1.953, 20.958], [1.859, 7.454, 18.812], [5.351, 7.201, 20.951], [3.599, 9.868, 22.054], [1.852, 5.768, 22.486], [-0.47, 7.968, 16.274], [3.431, 8.608, 16.17], [0.096, 8.608, 20.47], [6.824, 10.067, 18.535], [2.115, 3.359, 16.065], [3.618, 4.825, 18.78], [5.353, 5.767, 22.48], [0.098, 3.359, 20.475], [5.465, 1.902, 18.855], [5.11, 5.115, 15.909], [5.351, 1.951, 20.956], [8.85, 3.323, 22.428], [1.847, 8.575, 22.426], [5.35, 0.515, 22.483], [1.851, 0.517, 22.484], [3.599, 0.836, 20.664], [7.099, 3.359, 20.472], [8.498, 4.643, 17.833], [7.123, 6.427, 18.076], [7.051, 3.007, 17.901], [-0.066, 4.085, 18.328], [3.631, 8.096, 18.071], [2.986, 1.181, 16.25], [3.761, 3.871, 15.031], [0.1, 9.864, 22.055], [7.1, 9.863, 22.053], [8.851, 0.514, 22.484], [0.791, 4.869, 16.478], [7.026, 8.496, 17.451], [8.94, 2.198, 18.799], [-0.052, 0.827, 17.974], [1.28, 9.779, 17.701], [7.1, 0.834, 20.666], [4.504, 8.395, 14.51], [3.588, 1.2, 18.149], [8.849, 8.572, 22.422], [-0.014, 8.256, 18.195], [3.754, 6.064, 17.183], [7.102, 4.617, 22.053], [6.428, 3.396, 16.041], [8.849, 5.766, 22.482], [5.819, 4.698, 18.236], [0.1, 4.616, 22.059], [1.708, 4.77, 18.978], [5.349, 3.326, 22.424], [4.682, 9.918, 18.297], [0.1, 0.832, 20.665], [0.102, 6.081, 20.666], [1.849, 3.326, 22.43], [8.852, 7.2, 20.953], [3.591, 8.611, 20.47], [4.764, 6.427, 14.492], [3.599, 6.085, 20.665], [1.823, 1.516, 18.956], [7.111, 0.856, 17.084], [9.087, 9.846, 18.456], [8.275, 9.54, 15.593], [1.481, 9.963, 15.154], [6.931, 6.179, 16.157], [3.522, 3.237, 17.616], [9.358, 5.667, 15.179], [2.648, 3.034, 12.06], [-0.489, 0.467, 16.054], [5.18, 1.531, 14.785]]}, "run_times": ["melt and quench of 2 cells with the learned potential PET-MAD, 64 runs (153 atoms): 1,863 to 4,908 s each on 4 vCPUs (AMD EPYC, Intel Xeon).", "r²SCAN relaxation, 128 runs (153 atoms): 119 to 816 s each on 16 vCPUs (AMD EPYC, Intel Xeon).", "HSE06 single point, 4 runs (153 atoms): 329 to 444 s each on 16 vCPUs (AMD EPYC)."]}